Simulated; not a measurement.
{"formula": "Sr4TiRuO8", "space_group": "Cmmm", "property": "altermagnetism and spin splitting", "method": {"name": "r²SCAN", "program": "dft", "known_error": "Its classing of a given order agreed with a second analysis for all 137 antiferromagnets in our tests, so it is as sure as the calculated order and structure."}, "notes": ["The remaining notes are on the crystal's structure and ground state.", "r²SCAN can choose the wrong magnetic order, or give one to a crystal that really has none."], "caution": "The crystal's structure or ground state is in some doubt; see the notes after the results.", "structure": {"cell": {"a": 5.558, "b": 12.453, "c": 5.553}, "sites": [["Sr", "4i", 0, 0.3568, 0], ["Sr", "4j", 0, 0.1423, 0.5], ["Ti", "2a", 0, 0, 0], ["Ru", "2c", 0.5, 0, 0.5], ["O", "4i", 0, 0.1596, 0], ["O", "4j", 0, 0.3414, 0.5], ["O", "8o", 0.2461, 0, 0.2472]], "relaxed_in": "r²SCAN", "starting_structure": "a calculated one, made by putting other elements into a structure from the Materials Project or the Crystallography Open Database and relaxing it with the learned potential PET-OMat"}, "values": {"is_altermagnet": false, "largest_spin_moment_within_a_sphere_μB": 1.09}, "ground_state": {"method": "r²SCAN", "program": "dft", "energy_above_hull_meV_per_atom": 0, "magnetic_order": "antiferromagnetic"}, "notes_on_the_results": {"notes": ["In the calculated order, spins are parallel out to 5.56 Å, and opposed in all of the Ru–Ru pairs at 6.82 Å and in none at 7.86 Å. The real crystal's pattern can be another.", "It isn't an altermagnet, since a translation takes one spin's atoms to the other's, which makes the two spins' bands the same at every k-point. None of the orders that were searched is one.", "The remaining notes are on the crystal's structure and ground state.", "Without a U, the gap in r²SCAN of a compound with moments on an open d shell can be several times too narrow.", "The ground state leaves out spin–orbit coupling, which is strong on Ru, and can change or remove the moments, and with them the order and any gap."]}}